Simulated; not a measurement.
{"formula": "Zr6CuO", "space_group": "P-1", "property": "surface energy and work function", "of": {"face": "(1 -1 2)", "termination": "Zr, with Zr4CuO at 0.18 Å beneath it as cut"}, "method": {"name": "r²SCAN on a slab", "program": "dft", "known_error": "In our r²SCAN tests, work functions were 0.2 eV too low on average and up to 0.7 (37 faces of 16 crystals), and five elements' mean surface energies within 21% of measurement; compounds' are untested."}, "notes": ["The surface stress is rough: in our test on one face of a metal, it went from 0.8 to 1.9 N/m with the mesh and the thickness.", "The cut breaks 29.8 Zr–Zr (2.80 to 3.43 Å), 6.3 Zr–Cu (2.74 to 3.01 Å) and 3.1 Zr–O (2.39 Å) bonds per nm², for the two new faces together.", "The slab is bare and stoichiometric. A learned potential (PET-OMat) chose its cut and starting positions, from which r²SCAN relaxed it, with its middle held. A reconstruction may have been missed, and no other thickness was tried.", "The remaining notes are on the crystal's structure and ground state.", "r²SCAN binds monovalent Cu in oxides too weakly against divalent Cu and the metal, by about 0.1 eV for each Cu atom in our test against measurement. So it makes Cu₂O unstable against CuO and Cu, though the real one is stable."], "structure": {"cell": {"a": 5.058, "b": 5.721, "c": 5.876, "alpha": 81.24, "beta": 66.45, "gamma": 89.15}, "sites": [["Zr", "2i", 0.0965, 0.6347, 0.7589], ["Zr", "2i", 0.2557, 0.1723, 0.4952], ["Zr", "2i", 0.4287, 0.7174, 0.1498], ["Cu", "1a", 0, 0, 0], ["O", "1h", 0.5, 0.5, 0.5]], "relaxed_in": "r²SCAN", "starting_structure": "a calculated one from the Alexandria database", "slab": {"atoms": 40, "thickness_A": 12.1, "surface_cell": {"a": 7.69, "b": 8.86, "gamma": 69.2}}}, "values": {"surface_energy_J_per_m2": 1.61, "work_function_eV": 3.59, "tensile_surface_stress_averaged_over_directions_N_per_m": 1.9, "outer_atoms_move_out_from_slab_middle_A": {"Zr": -0.01}}, "ground_state": {"method": "r²SCAN", "program": "dft", "energy_above_hull_meV_per_atom": 90, "magnetic_order": "none"}, "run_times": {"this_property": ["The learned potential PET-OMat, first guess at the structure, which DFT may not use (8 atoms): 9 s on 4 vCPUs (Intel Xeon).", "The learned potential PET-OMat, screening and relaxations of candidate slabs, 3 runs (at most 112 atoms): from 37 s (1 face) to 3.6 min (19 faces) on 16 vCPUs, summing to 5.0 min.", "r²SCAN relaxation in a fixed cell (40 atoms, 25 k-points, cell with vacuum, 6 steps): 6 s on one H100 GPU.", "r²SCAN relaxation in a fixed cell, 3 runs (cell with vacuum): from 61 s (40 atoms, 24 k-points, 7 steps) to 76 s (48 atoms, 28 k-points, 7 steps) on 16 vCPUs (AMD EPYC), summing to 3.4 min.", "r²SCAN single point, 8 runs: from 27 s (8 atoms, 1,320 k-points) to 65 s (48 atoms, 60 k-points, cell with vacuum) on 16 vCPUs, summing to 6.3 min.", "Together these used 3.9 vCPU-hours and 6 s of an H100.", "These runs were for 4 cuts of its faces together."]}}